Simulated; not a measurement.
{"material": "amorphous Hf₀.₈Al₀.₂O₁.₉ on GaN", "family": "amorphous insulators on GaN and silicon carbide", "design": {"channel": "GaN", "host": "Hf", "guest": "Al", "share": 0.2, "nitrogen": 0}, "what": "one periodic stack of amorphous Hf₀.₈Al₀.₂O₁.₉ and GaN(0001), with two interfaces", "formula": "Al8Ga120Hf32H18N120O85", "method": "Quenched from the melt with the learned potential PET-MAD, and partly relaxed in r²SCAN with the channel's inner planes held. The barriers use this stack's line-up, HSE06 edges for the channel, and dielectric-dependent PBE0 edges for the vibrating glass. The channel is two mirrored halves, whose backs are capped with hydrogen and face each other across a gap.", "check_against_measurements": {"summary": "Barriers for holes were compared with 18 photoemission values from three groups, mostly of simple oxides on GaN. A change of insulator within one group's values was 0.63 eV off, against 1.03 eV for predicting no change, but among the metal oxides alone it was hardly better than predicting no change. Barriers for electrons failed the same check (1.6 eV off, no better than no change), and oxynitrides, the interface's own dipole and the other properties are unchecked.", "properties": {"barrier for holes": {"bar": "missed, with an error in a change of 0.63 eV, where 0.5 was allowed and predicting no change gives 1.03", "least_change_taken_as_resolved": "0.65 eV"}}, "failed": {"barrier for electrons": "an error in a change of 1.63 eV, against a bar of 0.50 and 1.60 for predicting no change"}}, "known_limit": "Against 12 measured cases on GaN and SiC, ten of this method's conduction edges were within about 0.8 eV, as often high as low. MgO's was about 3 eV too low, and that of an oxide of Al and Ti 1.5 eV too high. So a change in the barrier for electrons between insulators was no better than predicting none.", "caveats": ["By our own rule, a cell is partly crystallised if its cations' strongest Bragg peak is over half a perfect crystal's. Glassy ones have 0.15 to 0.4 of it, and some lie between.", "The hybrid's gaps of these glasses can miss those of real films by about 2 eV either way. Silica's is 9.9 eV against a measured 8.9 (Afanas'ev and Stesmans, 2000), and MgO's barriers on GaN are 2.3 eV for holes and 0.1 for electrons, against a measured 1.2 and 2.8 (Supardan and colleagues, 2019)."], "against_photoemission": "This very pair wasn't compared. In the check's HfO₂ on GaN, the barrier for holes is 0.31 eV above the median of 2 series of measurements (whose values span 1.3 eV). This design may miss by another amount.", "quench_ps": 13.8, "partly_crystallised": false, "strongest_bragg_peak_of_the_cations": 0.229, "barriers_ev": {"electrons": 1.684, "holes": 1.551}, "r2scan_gap_at_one_k_point_ev": 2.075, "largest_force_left_ev_angstrom": 0.109, "structure_from_learned_potential": {"lattice_angstrom": [[9.567, 5.524, 0.0], [-9.567, 5.524, 0.0], [0.0, 0.0, 46.245]], "sites_fractional": [["Ga", 0.9963, 0.5022, 0.6091], ["Ga", 0.1675, 0.8357, 0.6063], ["Ga", 0.9994, 0.0029, 0.6064], ["Ga", 0.1627, 0.333, 0.6081], ["Ga", 0.3288, 0.6628, 0.6068], ["Ga", 0.3299, 0.1679, 0.6088], ["Ga", 0.4991, 0.498, 0.6075], ["Ga", 0.6618, 0.8268, 0.6052], ["Ga", 0.4993, 0.9994, 0.6043], ["Ga", 0.6625, 0.3316, 0.6047], ["Ga", 0.8347, 0.6686, 0.6047], ["Ga", 0.8263, 0.1685, 0.6065], ["N", 0.1636, 0.6665, 0.593], ["N", 0.3319, 0.0032, 0.593], ["N", 0.1646, 0.1689, 0.5931], ["N", 0.3323, 0.4984, 0.5936], ["N", 0.4962, 0.8286, 0.5926], ["N", 0.4939, 0.3314, 0.5927], ["N", 0.6647, 0.6627, 0.5921], ["N", 0.8295, 0.9993, 0.5934], ["N", 0.6633, 0.1651, 0.5908], ["N", 0.8322, 0.5, 0.5928], ["N", 0.0017, 0.8375, 0.5926], ["N", 0.9958, 0.3348, 0.594], ["Ga", 0.166, 0.6662, 0.5509], ["Ga", 0.3329, 0.0011, 0.5507], ["Ga", 0.167, 0.1675, 0.551], ["Ga", 0.3334, 0.4996, 0.5512], ["Ga", 0.4992, 0.8322, 0.5504], ["Ga", 0.4984, 0.3328, 0.5508], ["Ga", 0.6659, 0.6655, 0.5502], ["Ga", 0.8332, 0.0003, 0.5509], ["Ga", 0.6667, 0.1665, 0.5496], ["Ga", 0.834, 0.4997, 0.5506], ["Ga", 0.0007, 0.8344, 0.5504], ["Ga", 0.9997, 0.334, 0.5514], ["N", 0.0, 0.5, 0.5367], ["N", 0.1667, 0.8333, 0.5367], ["N", 0.0, 0.0, 0.5367], ["N", 0.1667, 0.3333, 0.5367], ["N", 0.3333, 0.6667, 0.5367], ["N", 0.3333, 0.1667, 0.5367], ["N", 0.5, 0.5, 0.5367], ["N", 0.6667, 0.8333, 0.5367], ["N", 0.5, 0.0, 0.5367], ["N", 0.6667, 0.3333, 0.5367], ["N", 0.8333, 0.6667, 0.5367], ["N", 0.8333, 0.1667, 0.5367], ["Ga", 0.0, 0.5, 0.4944], ["Ga", 0.1667, 0.8333, 0.4944], ["Ga", 0.0, 0.0, 0.4944], ["Ga", 0.1667, 0.3333, 0.4944], ["Ga", 0.3333, 0.6667, 0.4944], ["Ga", 0.3333, 0.1667, 0.4944], ["Ga", 0.5, 0.5, 0.4944], ["Ga", 0.6667, 0.8333, 0.4944], ["Ga", 0.5, 0.0, 0.4944], ["Ga", 0.6667, 0.3333, 0.4944], ["Ga", 0.8333, 0.6667, 0.4944], ["Ga", 0.8333, 0.1667, 0.4944], ["N", 0.1667, 0.6667, 0.4805], ["N", 0.3333, 1.0, 0.4805], ["N", 0.1667, 0.1667, 0.4805], ["N", 0.3333, 0.5, 0.4805], ["N", 0.5, 0.8333, 0.4805], ["N", 0.5, 0.3333, 0.4805], ["N", 0.6667, 0.6667, 0.4805], ["N", 0.8333, 1.0, 0.4805], ["N", 0.6667, 0.1667, 0.4805], ["N", 0.8333, 0.5, 0.4805], ["N", 0.0, 0.8333, 0.4805], ["N", 1.0, 0.3333, 0.4805], ["Ga", 0.1667, 0.6667, 0.4382], ["Ga", 0.3333, 1.0, 0.4382], ["Ga", 0.1667, 0.1667, 0.4382], ["Ga", 0.3333, 0.5, 0.4382], ["Ga", 0.5, 0.8333, 0.4382], ["Ga", 0.5, 0.3333, 0.4382], ["Ga", 0.6667, 0.6667, 0.4382], ["Ga", 0.8333, 1.0, 0.4382], ["Ga", 0.6667, 0.1667, 0.4382], ["Ga", 0.8333, 0.5, 0.4382], ["Ga", 0.0, 0.8333, 0.4382], ["Ga", 1.0, 0.3333, 0.4382], ["N", 0.0, 0.5, 0.4244], ["N", 0.1667, 0.8333, 0.4244], ["N", 0.0, 0.0, 0.4244], ["N", 0.1667, 0.3333, 0.4244], ["N", 0.3333, 0.6667, 0.4244], ["N", 0.3333, 0.1667, 0.4244], ["N", 0.5, 0.5, 0.4244], ["N", 0.6667, 0.8333, 0.4244], ["N", 0.5, 0.0, 0.4244], ["N", 0.6667, 0.3333, 0.4244], ["N", 0.8333, 0.6667, 0.4244], ["N", 0.8333, 0.1667, 0.4244], ["Ga", 0.0, 0.5, 0.3821], ["Ga", 0.1667, 0.8333, 0.3821], ["Ga", 0.0, 0.0, 0.3821], ["Ga", 0.1667, 0.3333, 0.3821], ["Ga", 0.3333, 0.6667, 0.3821], ["Ga", 0.3333, 0.1667, 0.3821], ["Ga", 0.5, 0.5, 0.3821], ["Ga", 0.6667, 0.8333, 0.3821], ["Ga", 0.5, 0.0, 0.3821], ["Ga", 0.6667, 0.3333, 0.3821], ["Ga", 0.8333, 0.6667, 0.3821], ["Ga", 0.8333, 0.1667, 0.3821], ["N", 0.1667, 0.6667, 0.3682], ["N", 0.3333, 1.0, 0.3682], ["N", 0.1667, 0.1667, 0.3682], ["N", 0.3333, 0.5, 0.3682], ["N", 0.5, 0.8333, 0.3682], ["N", 0.5, 0.3333, 0.3682], ["N", 0.6667, 0.6667, 0.3682], ["N", 0.8333, 1.0, 0.3682], ["N", 0.6667, 0.1667, 0.3682], ["N", 0.8333, 0.5, 0.3682], ["N", 0.0, 0.8333, 0.3682], ["N", 1.0, 0.3333, 0.3682], ["H", 0.3333, 1.0, 0.3462], ["H", 0.1667, 0.1667, 0.3462], ["H", 0.3333, 0.5, 0.3462], ["H", 0.5, 0.8333, 0.3462], ["H", 0.6667, 0.6667, 0.3462], ["H", 0.6667, 0.1667, 0.3462], ["H", 0.8333, 0.5, 0.3462], ["H", 0.0, 0.8333, 0.3462], ["H", 1.0, 0.3333, 0.3462], ["Ga", 0.9959, 0.4943, 0.0001], ["Ga", 0.1574, 0.8229, 0.0031], ["Ga", 0.9958, 0.9934, 0.0015], ["Ga", 0.1702, 0.3305, 0.9962], ["Ga", 0.3291, 0.6624, 0.9978], ["Ga", 0.3279, 0.1623, 0.0015], ["Ga", 0.4967, 0.4947, 0.9999], ["Ga", 0.6609, 0.8338, 0.9991], ["Ga", 0.4889, 0.994, 0.9999], ["Ga", 0.6642, 0.3289, 0.0015], ["Ga", 0.8299, 0.661, 0.0033], ["Ga", 0.8335, 0.1629, 0.0021], ["N", 0.1634, 0.6589, 0.0142], ["N", 0.3249, 0.9944, 0.0148], ["N", 0.1623, 0.1651, 0.0136], ["N", 0.3317, 0.4973, 0.0128], ["N", 0.4932, 0.8289, 0.013], ["N", 0.4968, 0.328, 0.0145], ["N", 0.6615, 0.6663, 0.013], ["N", 0.8273, 0.9944, 0.015], ["N", 0.6611, 0.159, 0.0134], ["N", 0.8315, 0.4927, 0.0157], ["N", 0.9947, 0.8278, 0.0159], ["N", 0.0035, 0.3307, 0.0131], ["Ga", 0.1667, 0.6651, 0.0562], ["Ga", 0.3327, 0.9997, 0.0566], ["Ga", 0.166, 0.1676, 0.0559], ["Ga", 0.3326, 0.4995, 0.0552], ["Ga", 0.499, 0.8323, 0.0555], ["Ga", 0.4998, 0.333, 0.0564], ["Ga", 0.6654, 0.667, 0.0558], ["Ga", 0.8322, 0.9988, 0.0565], ["Ga", 0.6658, 0.1655, 0.056], ["Ga", 0.8338, 0.4988, 0.057], ["Ga", 0.9996, 0.8331, 0.0573], ["Ga", 0.0019, 0.3336, 0.0556], ["N", 0.0, 0.5, 0.07], ["N", 0.1667, 0.8333, 0.07], ["N", 0.0, 0.0, 0.07], ["N", 0.1667, 0.3333, 0.07], ["N", 0.3333, 0.6667, 0.07], ["N", 0.3333, 0.1667, 0.07], ["N", 0.5, 0.5, 0.07], ["N", 0.6667, 0.8333, 0.07], ["N", 0.5, 0.0, 0.07], ["N", 0.6667, 0.3333, 0.07], ["N", 0.8333, 0.6667, 0.07], ["N", 0.8333, 0.1667, 0.07], ["Ga", 0.0, 0.5, 0.1123], ["Ga", 0.1667, 0.8333, 0.1123], ["Ga", 0.0, 0.0, 0.1123], ["Ga", 0.1667, 0.3333, 0.1123], ["Ga", 0.3333, 0.6667, 0.1123], ["Ga", 0.3333, 0.1667, 0.1123], ["Ga", 0.5, 0.5, 0.1123], ["Ga", 0.6667, 0.8333, 0.1123], ["Ga", 0.5, 0.0, 0.1123], ["Ga", 0.6667, 0.3333, 0.1123], ["Ga", 0.8333, 0.6667, 0.1123], ["Ga", 0.8333, 0.1667, 0.1123], ["N", 0.1667, 0.6667, 0.1262], ["N", 0.3333, 1.0, 0.1262], ["N", 0.1667, 0.1667, 0.1262], ["N", 0.3333, 0.5, 0.1262], ["N", 0.5, 0.8333, 0.1262], ["N", 0.5, 0.3333, 0.1262], ["N", 0.6667, 0.6667, 0.1262], ["N", 0.8333, 1.0, 0.1262], ["N", 0.6667, 0.1667, 0.1262], ["N", 0.8333, 0.5, 0.1262], ["N", 0.0, 0.8333, 0.1262], ["N", 1.0, 0.3333, 0.1262], ["Ga", 0.1667, 0.6667, 0.1685], ["Ga", 0.3333, 1.0, 0.1685], ["Ga", 0.1667, 0.1667, 0.1685], ["Ga", 0.3333, 0.5, 0.1685], ["Ga", 0.5, 0.8333, 0.1685], ["Ga", 0.5, 0.3333, 0.1685], ["Ga", 0.6667, 0.6667, 0.1685], ["Ga", 0.8333, 1.0, 0.1685], ["Ga", 0.6667, 0.1667, 0.1685], ["Ga", 0.8333, 0.5, 0.1685], ["Ga", 0.0, 0.8333, 0.1685], ["Ga", 1.0, 0.3333, 0.1685], ["N", 0.0, 0.5, 0.1823], ["N", 0.1667, 0.8333, 0.1823], ["N", 0.0, 0.0, 0.1823], ["N", 0.1667, 0.3333, 0.1823], ["N", 0.3333, 0.6667, 0.1823], ["N", 0.3333, 0.1667, 0.1823], ["N", 0.5, 0.5, 0.1823], ["N", 0.6667, 0.8333, 0.1823], ["N", 0.5, 0.0, 0.1823], ["N", 0.6667, 0.3333, 0.1823], ["N", 0.8333, 0.6667, 0.1823], ["N", 0.8333, 0.1667, 0.1823], ["Ga", 0.0, 0.5, 0.2246], ["Ga", 0.1667, 0.8333, 0.2246], ["Ga", 0.0, 0.0, 0.2246], ["Ga", 0.1667, 0.3333, 0.2246], ["Ga", 0.3333, 0.6667, 0.2246], ["Ga", 0.3333, 0.1667, 0.2246], ["Ga", 0.5, 0.5, 0.2246], ["Ga", 0.6667, 0.8333, 0.2246], ["Ga", 0.5, 0.0, 0.2246], ["Ga", 0.6667, 0.3333, 0.2246], ["Ga", 0.8333, 0.6667, 0.2246], ["Ga", 0.8333, 0.1667, 0.2246], ["N", 0.1667, 0.6667, 0.2385], ["N", 0.3333, 1.0, 0.2385], ["N", 0.1667, 0.1667, 0.2385], ["N", 0.3333, 0.5, 0.2385], ["N", 0.5, 0.8333, 0.2385], ["N", 0.5, 0.3333, 0.2385], ["N", 0.6667, 0.6667, 0.2385], ["N", 0.8333, 1.0, 0.2385], ["N", 0.6667, 0.1667, 0.2385], ["N", 0.8333, 0.5, 0.2385], ["N", 0.0, 0.8333, 0.2385], ["N", 1.0, 0.3333, 0.2385], ["H", 0.3333, 1.0, 0.2605], ["H", 0.1667, 0.1667, 0.2605], ["H", 0.3333, 0.5, 0.2605], ["H", 0.5, 0.8333, 0.2605], ["H", 0.6667, 0.6667, 0.2605], ["H", 0.6667, 0.1667, 0.2605], ["H", 0.8333, 0.5, 0.2605], ["H", 0.0, 0.8333, 0.2605], ["H", 1.0, 0.3333, 0.2605], ["O", 0.769, 0.7587, 0.7555], ["Hf", 0.0032, 0.1339, 0.7725], ["O", 0.2937, 0.6099, 0.7492], ["O", 0.8208, 0.4623, 0.9143], ["O", 0.3401, 0.6545, 0.8462], ["Hf", 0.698, 0.8703, 0.7783], ["O", 0.6569, 0.1141, 0.9191], ["Hf", 0.97, 0.6691, 0.9338], ["O", 0.8182, 0.5857, 0.6954], ["O", 0.9654, 0.9701, 0.9634], ["Hf", 0.6091, 0.1629, 0.6709], ["O", 0.0359, 0.3847, 0.7109], ["O", 0.3153, 0.6541, 0.958], ["O", 0.3481, 0.9608, 0.7524], ["Hf", 0.0265, 0.6581, 0.8065], ["Hf", 0.8467, 0.186, 0.7178], ["Hf", 0.8082, 0.2937, 0.936], ["O", 0.9837, 0.3149, 0.9138], ["O", 0.7179, 0.4209, 0.7488], ["Hf", 0.5536, 0.7772, 0.8508], ["O", 0.5095, 0.4678, 0.9608], ["O", 0.643, 0.4132, 0.8554], ["O", 0.3019, 0.1707, 0.6486], ["Hf", 0.5362, 0.9176, 0.9284], ["O", 0.354, 0.8965, 0.9099], ["O", 0.5179, 0.5022, 0.6479], ["Al", 0.7455, 0.2871, 0.7651], ["Hf", 0.4948, 0.9556, 0.7294], ["Hf", 0.1682, 0.5011, 0.9343], ["O", 0.5234, 0.5768, 0.8596], ["Hf", 0.0066, 0.7027, 0.6736], ["O", 0.1747, 0.8407, 0.647], ["O", 0.16, 0.6812, 0.6923], ["O", 0.8385, 0.0624, 0.8002], ["Al", 0.1442, 0.0646, 0.6716], ["O", 0.5852, 0.9118, 0.8175], ["O", 0.6825, 0.0349, 0.6949], ["O", 0.7883, 0.1453, 0.6461], ["O", 0.3114, 0.6611, 0.6471], ["O", 0.8519, 0.6847, 0.6446], ["O", 0.5664, 0.4097, 0.9129], ["O", 0.2652, 0.5562, 0.8957], ["O", 0.0082, 0.5279, 0.6493], ["O", 0.1605, 0.355, 0.6473], ["O", 0.9968, 0.0214, 0.6468], ["O", 0.0672, 0.0138, 0.748], ["Hf", 0.1098, 0.4572, 0.7508], ["Hf", 0.3127, 0.4641, 0.8624], ["Al", 0.7218, 0.5029, 0.8895], ["O", 0.231, 0.1927, 0.6984], ["O", 0.0282, 0.5455, 0.775], ["O", 0.5565, 0.1226, 0.848], ["Hf", 0.3685, 0.3095, 0.9302], ["O", 0.7806, 0.6657, 0.9153], ["Al", 0.3563, 0.3697, 0.7855], ["O", 0.544, 0.8498, 0.8884], ["O", 0.3093, 0.1472, 0.9613], ["O", 0.4928, 0.9846, 0.6439], ["O", 0.3472, 0.1603, 0.8487], ["O", 0.6429, 0.303, 0.6427], ["O", 0.6738, 0.8086, 0.6455], ["O", 0.6375, 0.707, 0.8051], ["Hf", 0.6905, 0.656, 0.6714], ["Hf", 0.6741, 0.566, 0.7687], ["O", 0.0352, 0.0345, 0.8693], ["O", 0.1012, 0.6293, 0.9114], ["Hf", 0.7124, 0.1104, 0.8254], ["O", 0.6779, 0.3371, 0.9614], ["O", 0.3129, 0.4859, 0.6964], ["O", 0.4686, 0.5, 0.76], ["O", 0.6885, 0.2577, 0.8015], ["Al", 0.8431, 0.0025, 0.9486], ["O", 0.3134, 0.3653, 0.8232], ["Hf", 0.8088, 0.9925, 0.6654], ["O", 0.9071, 0.2762, 0.7607], ["Hf", 0.2622, 0.9665, 0.9389], ["O", 0.9913, 0.4804, 0.9593], ["O", 0.4419, 0.7837, 0.7012], ["O", 0.0579, 0.587, 0.843], ["Hf", 0.448, 0.6303, 0.7248], ["O", 0.7539, 0.8127, 0.8562], ["O", 0.8424, 0.0149, 0.7453], ["Al", 0.935, 0.9429, 0.7179], ["O", 0.047, 0.8982, 0.6927], ["O", 0.0934, 0.0742, 0.8025], ["O", 0.78, 0.8326, 0.6959], ["O", 0.1454, 0.8545, 0.7973], ["O", 0.5712, 0.449, 0.8046], ["Hf", 0.3399, 0.8333, 0.6698], ["O", 0.1031, 0.2922, 0.8542], ["Hf", 0.5258, 0.2708, 0.8245], ["Hf", 0.1535, 0.4916, 0.6728], ["O", 0.0626, 0.8584, 0.9133], ["O", 0.8085, 0.141, 0.8615], ["O", 0.1246, 0.7999, 0.9634], ["O", 0.2824, 0.3304, 0.8952], ["O", 0.951, 0.0984, 0.6977], ["O", 0.8321, 0.6212, 0.802], ["O", 0.3406, 0.1257, 0.9084], ["O", 0.8489, 0.1604, 0.9619], ["Hf", 0.963, 0.1713, 0.885], ["O", 0.6575, 0.1307, 0.7458], ["O", 0.5639, 0.5483, 0.7053], ["O", 0.2498, 0.8715, 0.858], ["O", 0.1783, 0.3281, 0.7702], ["O", 0.2106, 0.3552, 0.9555], ["O", 0.662, 0.8809, 0.9583], ["Hf", 0.8924, 0.839, 0.8885], ["O", 0.3698, 0.2078, 0.7873], ["O", 0.546, 0.8237, 0.752], ["O", 0.7697, 0.3018, 0.6995], ["O", 0.4274, 0.0152, 0.6943], ["O", 0.4361, 0.9706, 0.9609], ["O", 0.8182, 0.617, 0.9651], ["Al", 0.7063, 0.4158, 0.7087], ["Hf", 0.702, 0.6135, 0.8357], ["Hf", 0.2006, 0.6831, 0.8722], ["O", 0.5397, 0.3037, 0.6941], ["Hf", 0.393, 0.0381, 0.8756], ["O", 0.8521, 0.6529, 0.8659], ["Hf", 0.3916, 0.3499, 0.6808], ["Hf", 0.2245, 0.013, 0.7712], ["O", 0.8596, 0.9909, 0.9109], ["Hf", 0.1709, 0.1612, 0.8394], ["Al", 0.6688, 0.4901, 0.9452]]}, "structure_after_r2scan": {"lattice_angstrom": [[9.567, 5.524, 0.0], [-9.567, 5.524, 0.0], [0.0, 0.0, 46.245]], "sites_fractional": [["Ga", 0.0016, 0.506, 0.6095], ["Ga", 0.1729, 0.8398, 0.6065], ["Ga", 0.0041, 0.0061, 0.6064], ["Ga", 0.1657, 0.3368, 0.608], ["Ga", 0.3342, 0.668, 0.607], ["Ga", 0.3321, 0.1733, 0.6102], ["Ga", 0.5043, 0.5017, 0.6077], ["Ga", 0.667, 0.8307, 0.6051], ["Ga", 0.5038, 0.004, 0.6043], ["Ga", 0.6665, 0.3348, 0.6045], ["Ga", 0.8401, 0.6721, 0.6047], ["Ga", 0.8309, 0.1709, 0.6062], ["N", 0.1684, 0.6701, 0.5931], ["N", 0.3364, 0.0087, 0.5935], ["N", 0.1683, 0.1728, 0.5932], ["N", 0.3368, 0.5024, 0.594], ["N", 0.5011, 0.833, 0.5926], ["N", 0.4973, 0.3342, 0.5931], ["N", 0.6696, 0.6662, 0.5922], ["N", 0.834, 0.0023, 0.5932], ["N", 0.6677, 0.1685, 0.5908], ["N", 0.8369, 0.5033, 0.5929], ["N", 0.0067, 0.8409, 0.5926], ["N", 0.9992, 0.3384, 0.5939], ["Ga", 0.1664, 0.6666, 0.5511], ["Ga", 0.3334, 0.0021, 0.5511], ["Ga", 0.1677, 0.1681, 0.5512], ["Ga", 0.3339, 0.5001, 0.5514], ["Ga", 0.4997, 0.8327, 0.5504], ["Ga", 0.4984, 0.3328, 0.5511], ["Ga", 0.6664, 0.6657, 0.5503], ["Ga", 0.8338, 0.0007, 0.5508], ["Ga", 0.6671, 0.1668, 0.5497], ["Ga", 0.8347, 0.5002, 0.5507], ["Ga", 0.0015, 0.8349, 0.5505], ["Ga", 0.0001, 0.3346, 0.5514], ["N", 0.0, 0.5, 0.5367], ["N", 0.1667, 0.8333, 0.5367], ["N", 0.0, 0.0, 0.5367], ["N", 0.1667, 0.3333, 0.5367], ["N", 0.3333, 0.6667, 0.5367], ["N", 0.3333, 0.1667, 0.5367], ["N", 0.5, 0.5, 0.5367], ["N", 0.6667, 0.8333, 0.5367], ["N", 0.5, 0.0, 0.5367], ["N", 0.6667, 0.3333, 0.5367], ["N", 0.8333, 0.6667, 0.5367], ["N", 0.8333, 0.1667, 0.5367], ["Ga", 0.0, 0.5, 0.4944], ["Ga", 0.1667, 0.8333, 0.4944], ["Ga", 0.0, 0.0, 0.4944], ["Ga", 0.1667, 0.3333, 0.4944], ["Ga", 0.3333, 0.6667, 0.4944], ["Ga", 0.3333, 0.1667, 0.4944], ["Ga", 0.5, 0.5, 0.4944], ["Ga", 0.6667, 0.8333, 0.4944], ["Ga", 0.5, 0.0, 0.4944], ["Ga", 0.6667, 0.3333, 0.4944], ["Ga", 0.8333, 0.6667, 0.4944], ["Ga", 0.8333, 0.1667, 0.4944], ["N", 0.1667, 0.6667, 0.4805], ["N", 0.3333, 1.0, 0.4805], ["N", 0.1667, 0.1667, 0.4805], ["N", 0.3333, 0.5, 0.4805], ["N", 0.5, 0.8333, 0.4805], ["N", 0.5, 0.3333, 0.4805], ["N", 0.6667, 0.6667, 0.4805], ["N", 0.8333, 1.0, 0.4805], ["N", 0.6667, 0.1667, 0.4805], ["N", 0.8333, 0.5, 0.4805], ["N", 0.0, 0.8333, 0.4805], ["N", 1.0, 0.3333, 0.4805], ["Ga", 0.1667, 0.6667, 0.4382], ["Ga", 0.3333, 1.0, 0.4382], ["Ga", 0.1667, 0.1667, 0.4382], ["Ga", 0.3333, 0.5, 0.4382], ["Ga", 0.5, 0.8333, 0.4382], ["Ga", 0.5, 0.3333, 0.4382], ["Ga", 0.6667, 0.6667, 0.4382], ["Ga", 0.8333, 1.0, 0.4382], ["Ga", 0.6667, 0.1667, 0.4382], ["Ga", 0.8333, 0.5, 0.4382], ["Ga", 0.0, 0.8333, 0.4382], ["Ga", 1.0, 0.3333, 0.4382], ["N", 0.0, 0.5, 0.4244], ["N", 0.1667, 0.8333, 0.4244], ["N", 0.0, 0.0, 0.4244], ["N", 0.1667, 0.3333, 0.4244], ["N", 0.3333, 0.6667, 0.4244], ["N", 0.3333, 0.1667, 0.4244], ["N", 0.5, 0.5, 0.4244], ["N", 0.6667, 0.8333, 0.4244], ["N", 0.5, 0.0, 0.4244], ["N", 0.6667, 0.3333, 0.4244], ["N", 0.8333, 0.6667, 0.4244], ["N", 0.8333, 0.1667, 0.4244], ["Ga", 0.0, 0.5, 0.3821], ["Ga", 0.1667, 0.8333, 0.3821], ["Ga", 0.0, 0.0, 0.3821], ["Ga", 0.1667, 0.3333, 0.3821], ["Ga", 0.3333, 0.6667, 0.3821], ["Ga", 0.3333, 0.1667, 0.3821], ["Ga", 0.5, 0.5, 0.3821], ["Ga", 0.6667, 0.8333, 0.3821], ["Ga", 0.5, 0.0, 0.3821], ["Ga", 0.6667, 0.3333, 0.3821], ["Ga", 0.8333, 0.6667, 0.3821], ["Ga", 0.8333, 0.1667, 0.3821], ["N", 0.1667, 0.6667, 0.3682], ["N", 0.3333, 1.0, 0.3682], ["N", 0.1667, 0.1667, 0.3682], ["N", 0.3333, 0.5, 0.3682], ["N", 0.5, 0.8333, 0.3682], ["N", 0.5, 0.3333, 0.3682], ["N", 0.6667, 0.6667, 0.3682], ["N", 0.8333, 1.0, 0.3682], ["N", 0.6667, 0.1667, 0.3682], ["N", 0.8333, 0.5, 0.3682], ["N", 0.0, 0.8333, 0.3682], ["N", 1.0, 0.3333, 0.3682], ["H", 0.3333, 1.0, 0.3462], ["H", 0.1667, 0.1667, 0.3462], ["H", 0.3333, 0.5, 0.3462], ["H", 0.5, 0.8333, 0.3462], ["H", 0.6667, 0.6667, 0.3462], ["H", 0.6667, 0.1667, 0.3462], ["H", 0.8333, 0.5, 0.3462], ["H", 0.0, 0.8333, 0.3462], ["H", 1.0, 0.3333, 0.3462], ["Ga", 0.9984, 0.496, 0.9997], ["Ga", 0.16, 0.8252, 0.0025], ["Ga", 0.999, 0.9958, 0.0011], ["Ga", 0.1734, 0.3331, 0.9959], ["Ga", 0.3322, 0.6646, 0.998], ["Ga", 0.33, 0.1643, 0.0011], ["Ga", 0.4997, 0.4956, 0.9997], ["Ga", 0.6644, 0.8363, 0.9985], ["Ga", 0.4917, 0.9963, 0.9999], ["Ga", 0.6667, 0.3292, 0.0013], ["Ga", 0.8319, 0.6622, 0.0024], ["Ga", 0.8356, 0.1648, 0.0012], ["N", 0.1656, 0.661, 0.014], ["N", 0.3272, 0.9962, 0.0145], ["N", 0.165, 0.1673, 0.0135], ["N", 0.3348, 0.4989, 0.0127], ["N", 0.4971, 0.8315, 0.0128], ["N", 0.4995, 0.3288, 0.0144], ["N", 0.6644, 0.6682, 0.0126], ["N", 0.8302, 0.9967, 0.0144], ["N", 0.6643, 0.1606, 0.0133], ["N", 0.8335, 0.4946, 0.0153], ["N", 0.9964, 0.8291, 0.0154], ["N", 0.0053, 0.3318, 0.0127], ["Ga", 0.1667, 0.6653, 0.0561], ["Ga", 0.3327, 0.9999, 0.0565], ["Ga", 0.1663, 0.1679, 0.0558], ["Ga", 0.3329, 0.4995, 0.0552], ["Ga", 0.4995, 0.8326, 0.0555], ["Ga", 0.5, 0.3329, 0.0564], ["Ga", 0.6659, 0.6674, 0.0556], ["Ga", 0.8325, 0.9991, 0.0563], ["Ga", 0.6662, 0.1657, 0.056], ["Ga", 0.834, 0.4991, 0.0568], ["Ga", 0.9995, 0.8331, 0.057], ["Ga", 0.002, 0.3337, 0.0554], ["N", 0.0, 0.5, 0.07], ["N", 0.1667, 0.8333, 0.07], ["N", 0.0, 0.0, 0.07], ["N", 0.1667, 0.3333, 0.07], ["N", 0.3333, 0.6667, 0.07], ["N", 0.3333, 0.1667, 0.07], ["N", 0.5, 0.5, 0.07], ["N", 0.6667, 0.8333, 0.07], ["N", 0.5, 0.0, 0.07], ["N", 0.6667, 0.3333, 0.07], ["N", 0.8333, 0.6667, 0.07], ["N", 0.8333, 0.1667, 0.07], ["Ga", 0.0, 0.5, 0.1123], ["Ga", 0.1667, 0.8333, 0.1123], ["Ga", 0.0, 0.0, 0.1123], ["Ga", 0.1667, 0.3333, 0.1123], ["Ga", 0.3333, 0.6667, 0.1123], ["Ga", 0.3333, 0.1667, 0.1123], ["Ga", 0.5, 0.5, 0.1123], ["Ga", 0.6667, 0.8333, 0.1123], ["Ga", 0.5, 0.0, 0.1123], ["Ga", 0.6667, 0.3333, 0.1123], ["Ga", 0.8333, 0.6667, 0.1123], ["Ga", 0.8333, 0.1667, 0.1123], ["N", 0.1667, 0.6667, 0.1262], ["N", 0.3333, 1.0, 0.1262], ["N", 0.1667, 0.1667, 0.1262], ["N", 0.3333, 0.5, 0.1262], ["N", 0.5, 0.8333, 0.1262], ["N", 0.5, 0.3333, 0.1262], ["N", 0.6667, 0.6667, 0.1262], ["N", 0.8333, 1.0, 0.1262], ["N", 0.6667, 0.1667, 0.1262], ["N", 0.8333, 0.5, 0.1262], ["N", 0.0, 0.8333, 0.1262], ["N", 1.0, 0.3333, 0.1262], ["Ga", 0.1667, 0.6667, 0.1685], ["Ga", 0.3333, 1.0, 0.1685], ["Ga", 0.1667, 0.1667, 0.1685], ["Ga", 0.3333, 0.5, 0.1685], ["Ga", 0.5, 0.8333, 0.1685], ["Ga", 0.5, 0.3333, 0.1685], ["Ga", 0.6667, 0.6667, 0.1685], ["Ga", 0.8333, 1.0, 0.1685], ["Ga", 0.6667, 0.1667, 0.1685], ["Ga", 0.8333, 0.5, 0.1685], ["Ga", 0.0, 0.8333, 0.1685], ["Ga", 1.0, 0.3333, 0.1685], ["N", 0.0, 0.5, 0.1823], ["N", 0.1667, 0.8333, 0.1823], ["N", 0.0, 0.0, 0.1823], ["N", 0.1667, 0.3333, 0.1823], ["N", 0.3333, 0.6667, 0.1823], ["N", 0.3333, 0.1667, 0.1823], ["N", 0.5, 0.5, 0.1823], ["N", 0.6667, 0.8333, 0.1823], ["N", 0.5, 0.0, 0.1823], ["N", 0.6667, 0.3333, 0.1823], ["N", 0.8333, 0.6667, 0.1823], ["N", 0.8333, 0.1667, 0.1823], ["Ga", 0.0, 0.5, 0.2246], ["Ga", 0.1667, 0.8333, 0.2246], ["Ga", 0.0, 0.0, 0.2246], ["Ga", 0.1667, 0.3333, 0.2246], ["Ga", 0.3333, 0.6667, 0.2246], ["Ga", 0.3333, 0.1667, 0.2246], ["Ga", 0.5, 0.5, 0.2246], ["Ga", 0.6667, 0.8333, 0.2246], ["Ga", 0.5, 0.0, 0.2246], ["Ga", 0.6667, 0.3333, 0.2246], ["Ga", 0.8333, 0.6667, 0.2246], ["Ga", 0.8333, 0.1667, 0.2246], ["N", 0.1667, 0.6667, 0.2385], ["N", 0.3333, 1.0, 0.2385], ["N", 0.1667, 0.1667, 0.2385], ["N", 0.3333, 0.5, 0.2385], ["N", 0.5, 0.8333, 0.2385], ["N", 0.5, 0.3333, 0.2385], ["N", 0.6667, 0.6667, 0.2385], ["N", 0.8333, 1.0, 0.2385], ["N", 0.6667, 0.1667, 0.2385], ["N", 0.8333, 0.5, 0.2385], ["N", 0.0, 0.8333, 0.2385], ["N", 1.0, 0.3333, 0.2385], ["H", 0.3333, 1.0, 0.2605], ["H", 0.1667, 0.1667, 0.2605], ["H", 0.3333, 0.5, 0.2605], ["H", 0.5, 0.8333, 0.2605], ["H", 0.6667, 0.6667, 0.2605], ["H", 0.6667, 0.1667, 0.2605], ["H", 0.8333, 0.5, 0.2605], ["H", 0.0, 0.8333, 0.2605], ["H", 1.0, 0.3333, 0.2605], ["O", 0.8206, 0.7861, 0.7516], ["Hf", 0.0427, 0.152, 0.7722], ["O", 0.3257, 0.6267, 0.7486], ["O", 0.8254, 0.4732, 0.915], ["O", 0.3629, 0.6675, 0.8464], ["Hf", 0.7347, 0.894, 0.7771], ["O", 0.6552, 0.124, 0.9165], ["Hf", 0.98, 0.6813, 0.9327], ["O", 0.8368, 0.596, 0.6954], ["O", 0.9763, 0.9803, 0.9626], ["Hf", 0.6317, 0.1735, 0.671], ["O", 0.068, 0.3985, 0.7117], ["O", 0.3236, 0.6621, 0.9582], ["O", 0.3777, 0.9743, 0.753], ["Hf", 0.0575, 0.6739, 0.8082], ["Hf", 0.8801, 0.2027, 0.7174], ["Hf", 0.8178, 0.2997, 0.9342], ["O", 0.9954, 0.3274, 0.9133], ["O", 0.7524, 0.4378, 0.7486], ["Hf", 0.5762, 0.7965, 0.8507], ["O", 0.5176, 0.4661, 0.9609], ["O", 0.6685, 0.4328, 0.8549], ["O", 0.3043, 0.1886, 0.6499], ["Hf", 0.545, 0.9267, 0.9289], ["O", 0.3614, 0.8972, 0.91], ["O", 0.5333, 0.5085, 0.6478], ["Al", 0.78, 0.3047, 0.7651], ["Hf", 0.5251, 0.9711, 0.7295], ["Hf", 0.1781, 0.51, 0.9341], ["O", 0.5497, 0.5971, 0.858], ["Hf", 0.0246, 0.7166, 0.6738], ["O", 0.1895, 0.8487, 0.6469], ["O", 0.1768, 0.6947, 0.6928], ["O", 0.8756, 0.0825, 0.7995], ["Al", 0.1346, 0.088, 0.6762], ["O", 0.622, 0.9276, 0.8162], ["O", 0.7078, 0.0489, 0.6961], ["O", 0.797, 0.1476, 0.6459], ["O", 0.3279, 0.6747, 0.6473], ["O", 0.8669, 0.6925, 0.6444], ["O", 0.5782, 0.4283, 0.9118], ["O", 0.287, 0.5697, 0.8966], ["O", 0.0239, 0.5398, 0.6495], ["O", 0.1591, 0.3628, 0.647], ["O", 0.0022, 0.0265, 0.6465], ["O", 0.0952, 0.0233, 0.7494], ["Hf", 0.1442, 0.4728, 0.752], ["Hf", 0.3374, 0.4821, 0.862], ["Al", 0.7376, 0.5251, 0.889], ["O", 0.2534, 0.2114, 0.7014], ["O", 0.0683, 0.5593, 0.7784], ["O", 0.5954, 0.1416, 0.8472], ["Hf", 0.3787, 0.3148, 0.9298], ["O", 0.8044, 0.6894, 0.9131], ["Al", 0.4016, 0.3912, 0.786], ["O", 0.5582, 0.8689, 0.8876], ["O", 0.3123, 0.1519, 0.9609], ["O", 0.5065, 0.9944, 0.6439], ["O", 0.3851, 0.1764, 0.8498], ["O", 0.6532, 0.3086, 0.6427], ["O", 0.6861, 0.8139, 0.645], ["O", 0.6828, 0.7234, 0.8001], ["Hf", 0.7058, 0.6619, 0.6709], ["Hf", 0.7128, 0.5909, 0.767], ["O", 0.065, 0.0528, 0.8686], ["O", 0.113, 0.638, 0.9116], ["Hf", 0.7504, 0.1293, 0.8247], ["O", 0.6844, 0.3355, 0.9611], ["O", 0.34, 0.5034, 0.6946], ["O", 0.5054, 0.5214, 0.7595], ["O", 0.7265, 0.2776, 0.8015], ["Al", 0.8528, 0.0082, 0.9471], ["O", 0.3504, 0.3831, 0.8236], ["Hf", 0.8176, 0.9947, 0.6659], ["O", 0.9397, 0.2927, 0.7602], ["Hf", 0.2709, 0.9743, 0.9378], ["O", 0.9973, 0.4829, 0.959], ["O", 0.4639, 0.7986, 0.7008], ["O", 0.0902, 0.6168, 0.8463], ["Hf", 0.4754, 0.6457, 0.7233], ["O", 0.7764, 0.8322, 0.854], ["O", 0.8753, 0.034, 0.7448], ["Al", 0.9361, 0.927, 0.7217], ["O", 0.0535, 0.906, 0.694], ["O", 0.1308, 0.0954, 0.8031], ["O", 0.7844, 0.8369, 0.6962], ["O", 0.1739, 0.8691, 0.7983], ["O", 0.6008, 0.4635, 0.8028], ["Hf", 0.3566, 0.8473, 0.6705], ["O", 0.1334, 0.3105, 0.8521], ["Hf", 0.5603, 0.2872, 0.824], ["Hf", 0.1733, 0.506, 0.6729], ["O", 0.0835, 0.8724, 0.9118], ["O", 0.847, 0.1595, 0.8607], ["O", 0.1328, 0.8083, 0.9628], ["O", 0.2886, 0.3338, 0.8948], ["O", 0.9775, 0.1043, 0.6962], ["O", 0.8633, 0.6337, 0.8012], ["O", 0.3675, 0.1389, 0.9089], ["O", 0.8476, 0.1618, 0.9605], ["Hf", 0.0015, 0.194, 0.8846], ["O", 0.6888, 0.1465, 0.7464], ["O", 0.5854, 0.5543, 0.7055], ["O", 0.3072, 0.898, 0.8565], ["O", 0.2165, 0.3464, 0.7705], ["O", 0.2159, 0.3604, 0.9553], ["O", 0.6712, 0.8853, 0.9571], ["Hf", 0.9154, 0.8591, 0.8863], ["O", 0.4041, 0.2219, 0.7882], ["O", 0.5827, 0.84, 0.7507], ["O", 0.7995, 0.3155, 0.6987], ["O", 0.4532, 0.0288, 0.695], ["O", 0.4474, 0.9804, 0.9606], ["O", 0.8232, 0.6216, 0.9638], ["Al", 0.7327, 0.4257, 0.7088], ["Hf", 0.7289, 0.6301, 0.8336], ["Hf", 0.2364, 0.7107, 0.8747], ["O", 0.5649, 0.312, 0.695], ["Hf", 0.4392, 0.0612, 0.8766], ["O", 0.8752, 0.6723, 0.8645], ["Hf", 0.4142, 0.357, 0.6819], ["Hf", 0.2551, 0.0267, 0.772], ["O", 0.8814, 0.0084, 0.9095], ["Hf", 0.2102, 0.1811, 0.8397], ["Al", 0.6766, 0.4848, 0.9453]]}, "definitions": "The barrier for holes is the channel's valence edge less the insulator's, and that for electrons is the insulator's conduction edge less the channel's. By our own rule, the glass's valence edge passes over one filled level for every 20 anions, which in oxides usually puts it 0.2 to 0.7 eV under the highest, and with nitrogen can put it further. Its conduction edge passes over up to as many empty levels that are spread over fewer than ten atoms.", "run_times": ["r²SCAN and HSE06 on the channel's crystal (4 atoms): 11 s on 16 vCPUs (Intel Xeon).", "melt, quench and vibrations of the glass with PET-MAD, 6 runs (116 atoms): 1,861 to 2,797 s each on 4 vCPUs (AMD EPYC).", "r²SCAN relaxation of the glass in the DFT code, 6 runs (116 atoms): 190 to 754 s each on 16 vCPUs (AMD EPYC, Intel Xeon).", "levels of the glass in the DFT code, once with HSE06 and twice with dielectric-dependent PBE0, 6 runs (116 atoms): 586 to 992 s each on 16 vCPUs (AMD EPYC, Intel Xeon).", "melt and quench of the insulator on the channel with PET-MAD, 10 runs (293 atoms): 662 to 1,706 s each on 16 vCPUs (AMD EPYC, Intel Xeon).", "r²SCAN relaxation of the stack in the DFT code, 10 runs (383 atoms): 480 to 2,943 s each on 16 vCPUs (AMD EPYC, Intel Xeon)."]}